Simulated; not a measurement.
{"formula": "CuAu5In2", "space_group": "Pbam", "property": "electric field gradients and quadrupole couplings", "method": {"name": "r²SCAN", "program": "dft", "known_error": "These runs use's own PAW data, which differ from the ground state's."}, "notes": ["The gradients are for atoms at rest. Vzz is the tensor's principal value of largest size. A coupling is the size of eQVzz/h, for the isotope's tabulated quadrupole moment Q (Stone, IAEA, INDC(NDS)-0833, 2021). A site's number counts its element's sites in the structure's order.", "Spin–orbit coupling is left out, which can move the gradients at and beside Au and In. In our tests it moved some heavy elements' by next to nothing, and Bi's in Bi₂Se₃ by over half."], "caution": "Some of these results are doubtful; see the notes after them.", "structure": {"cell": {"a": 5.694, "b": 11.601, "c": 4.326}, "sites": [["Cu", "2a", 0, 0, 0], ["Au", "2c", 0, 0.5, 0], ["Au", "4g", 0.0122, 0.2363, 0], ["Au", "4h", 0.1997, 0.9033, 0.5], ["In", "4h", 0.2055, 0.6416, 0.5]], "relaxed_in": "r²SCAN", "starting_structure": "a calculated one from the Alexandria database"}, "values": {"sites": {"Cu": {"Vzz_1e21_V_per_m2": 2.06, "asymmetry": 0.04, "isotope": "63Cu", "quadrupole_coupling_size_MHz": 11.0, "highest_NQR_line_MHz": 5.48}, "Au1": {"Vzz_1e21_V_per_m2": 9.27, "asymmetry": 0.61, "Vzz_axis": "at 54° to its shortest bond (to Cu)", "isotope": "197Au", "quadrupole_coupling_size_MHz": 123, "highest_NQR_line_MHz": 65.0}, "Au2": {"Vzz_1e21_V_per_m2": -7.47, "asymmetry": 0.22, "Vzz_axis": "towards a neighbouring Au", "isotope": "197Au", "quadrupole_coupling_size_MHz": 98.8, "highest_NQR_line_MHz": 49.8}, "Au3": {"Vzz_1e21_V_per_m2": -9.48, "asymmetry": 0.85, "Vzz_axis": "along c", "isotope": "197Au", "quadrupole_coupling_size_MHz": 125, "highest_NQR_line_MHz": 69.8}, "In": {"Vzz_1e21_V_per_m2": 2.7, "asymmetry": 0.44, "isotope": "115In", "quadrupole_coupling_size_MHz": 50.4, "highest_NQR_line_MHz": 8.27}}}, "ground_state": {"method": "r²SCAN", "program": "dft", "energy_above_hull_meV_per_atom": 46, "magnetic_order": "none"}, "notes_on_the_results": {"notes": ["By Löwdin's projections in the DFT code, Au1's d orbitals hold 9.73 electrons, and dxy + dx²−y² − (dxz + dyz)/2 − dz² is +0.01, with z along the axis of Vzz; Au2's d orbitals hold 9.71 electrons, and dxy + dx²−y² − (dxz + dyz)/2 − dz² is −0.01, with z along the axis of Vzz; Au3's d orbitals hold 9.71 electrons, and dxy + dx²−y² − (dxz + dyz)/2 − dz² is −0.05, with z along the axis of Vzz. These counts move charge from anions to cations, so they compare only between sites with like neighbours, and to about 0.03 electron. A positive imbalance makes Vzz more positive, but uneven p orbitals, which aren't counted, often outweigh it.", "The gradient at Au1, Au2 and Au3 is less sure than the known error says. Those of linear gold(I) were 11 to 38% too small, and those of square-planar gold(III) up to 1.9 mm/s off, most of all where the measured one is near zero.", "At Cu and In, a coarser mesh of k-points may change the gradient by up to a quarter, or by 0.04 × 10²¹ V/m² where it is small.", "Where the asymmetry is near 1, Vzz's sign and axis say little."]}, "run_times": {"this_property": ["r²SCAN single point with electric field gradients (16 atoms, 640 k-points): 2.9 min on 4 vCPUs (Intel Xeon).", "r²SCAN single point with electric field gradients on a coarser k-mesh as a check (16 atoms, 288 k-points): 35 s on 4 vCPUs (Intel Xeon).", "r²SCAN single point (16 atoms, 288 k-points): 34 s on 16 vCPUs (Intel Xeon).", "Together these used 23 vCPU-minutes."]}}